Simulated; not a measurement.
{"title": "Electromigration barriers: the Al vacancy on Al3Zr(110)", "crystal": {"formula": "Al3Zr", "structure": "D023", "space group": "I4/mmm (139)", "r²SCAN conventional cell's edges in Å, and its angles": [4.002, 4.002, 17.224, 90.0, 90.0, 90.0]}, "face": "An ideal cut, bare and relaxed, with no search for a reconstruction or segregation. It has Al outermost. Of this plane's 2 ideal cuts it's the lowest in r²SCAN, at the exact composition. Those cuts are all between whole layers. A face with only part of its top layer wasn't among them, and can be lower.", "method": "Plane-wave PAW DFT, in a periodic slab of 96 atoms, 9.9 Å thick, with its lowest layers held, about 15 Å of vacuum and a dipole correction, at the perfect crystal's lattice at 0 K, with no spin–orbit coupling or zero-point energy. The learned potential PET-MAD proposed the starting structures, and gives none of the values. Structures and vibrations are r²SCAN's, without spin, with 0.25 eV of Gaussian smearing and k-points about 0.26 Å⁻¹ apart. Energies are single points on an interpolated mesh that is twice as fine, extrapolated from 0.15 eV of smearing to none, each with a search for lower electronic and magnetic states at 0.37 Å⁻¹. PBEsol and RPBE take those structures, scaled to their own volumes of the crystal. The smooth cutoff's middle is 360 eV in r²SCAN and 360 eV in the others.", "lab_check": "This method missed its lab check. The main method differed from 11 measured barriers of a metal's own adatom, on faces of Al, Cu, Ir, Rh and W, by 22% on average (9 too high), and gave no value for 1 more. Our limit for passing is 20%. Vacancies, formation energies and compounds' faces are unchecked.", "our_tests": "In r²SCAN, on pure metals, larger slabs moved 47 defects' easiest barriers on average by 5% of their mean size (0.29 eV at most, and 8 by over 10%), their formation energies by 10% (0.22 eV, and 22), and 39 activation energies by 4% (0.28 eV, and 7). Denser k-points moved barriers and activation energies by under 1% on average, and δD's prefactor by up to twofold. Compounds' faces weren't tested so. A search can miss a lower form or route. ", "about": "As this defect travels it carries 1 Al atom the other way. A migration barrier is the highest saddle of the lowest route found on which the defect advances without end, over the lowest form that has the same atoms, which needn't lie on that route. How much it carries depends on its number too, so the activation energy adds its formation energy, with atoms taken from or given to the bulk. That is an effective energy at 300 °C, with the chemical potentials that the bulk's single defects set at the exact composition. δD is its number per area in equilibrium, with its vibrations' entropy, times its diffusion coefficient and an atom's volume, on a terrace with no steps or thermal expansion. Neither δD nor the activation energy is given where it forms for under 0.15 eV in this slab, since a face with so cheap a defect wouldn't stay as it was cut. Rates are from classical harmonic transition-state theory, with the forms in equilibrium with each other, and are poor for barriers under about 0.15 eV. All methods use r²SCAN's vibrations of all the free atoms, in which any mode under 0.9 THz counts as that, but for a saddle's unstable one. Diffusion is that of a walk on the listed hops. A hop with no prefactor of its own takes that of r²SCAN's limiting one, and a form with no vibrations of its own takes the entropy of r²SCAN's lowest. The walk's count of parallel paths can be threefold off. The temperatures stand for a working chip, an accelerated test and the hottest step in making its wiring, at zero pressure. The current's force isn't calculated here. Lengths are in Å, volumes in Å³, charges in e and moments in μB. Bader charges are rough, and are left out where the program found their basins unstable.", "search": {"about": "The potential tried hops of near atoms of either element into an empty site, and of two in a chain where one alone fell back. The defect had to stay within about 5 Å across, with at most three further misplaced atoms or empty sites, and no deeper than 1.6 Å. It sought no saddle over 7 eV. r²SCAN screened the likely hops by single points, and refined the lowest routes by climbing-image elastic bands.", "on the potential": {"forms": 13, "elastic bands": 29}, "in r²SCAN": {"single points": 9, "relaxations": 2, "elastic bands": 3}}, "supercell": [[8.4887, -8.6122, 0.0], [8.4887, 8.6122, 0.0], [0.0, 0.0, 25.0]], "top layers of the clean face, in r²SCAN": {"Al": {"mean Bader charge": -0.2}, "Zr": {"mean Bader charge": 0.93}}, "forms, with energies over each method's lowest": [{"form": 1, "energy, eV": {"r²SCAN": 0.0, "PBEsol": 0.0, "RPBE": 0.0}, "in r²SCAN": {"parts": [{"part": "Al vacancy", "site's depth under the top": 0.0, "neighbours": {"Al": "1 at 2.70, 2 at 2.78, 1 at 2.94, 1 at 2.96", "Zr": "2 at 2.86"}, "neighbours in the perfect cell": {"Al": "2 at 2.74, 2 at 2.80, 1 at 2.86", "Zr": "2 at 2.91"}, "neighbours' mean Bader charges": {"Al": -0.24, "Zr": 0.96}}], "structure": {"elements, in order": "Al36Zr12Al35Zr12", "positions": [[11.3183, -2.1616, 6.5], [5.6591, 2.1616, 6.5], [1.4148, 0.0, 7.9148], [4.2444, 0.0, 7.9148], [9.9035, -4.3061, 7.9148], [4.2444, 4.3061, 7.9148], [14.1478, -2.1616, 9.3296], [2.8296, 2.1616, 9.3296], [4.2444, 0.0, 10.7444], [1.4148, 0.0, 10.7444], [4.2444, 4.3061, 10.7444], [9.9035, -4.3061, 10.7444], [8.4887, 6.4505, 6.5], [11.3183, 2.1616, 6.5], [7.0739, 0.0, 7.9148], [9.9035, 0.0, 7.9148], [7.0739, 4.3061, 7.9148], [9.9035, 4.3061, 7.9148], [2.8296, -2.1616, 9.3296], [8.4887, 2.1616, 9.3296], [9.9035, 0.0, 10.7444], [7.0739, 0.0, 10.7444], [9.9035, 4.3061, 10.7444], [7.0739, 4.3061, 10.7444], [5.6591, -2.1616, 6.5], [8.4887, -6.4505, 6.5], [12.733, 0.0, 7.9148], [15.5626, 0.0, 7.9148], [4.2444, -4.3061, 7.9148], [7.0739, -4.3061, 7.9148], [8.4887, -2.1616, 9.3296], [14.1478, 2.1616, 9.3296], [15.5626, 0.0, 10.7444], [12.733, 0.0, 10.7444], [7.0739, -4.3061, 10.7444], [4.2444, -4.3061, 10.7444], [2.8296, 2.045, 6.5], [14.1478, -2.045, 6.5], [5.6591, 2.045, 9.3296], [11.3183, -2.045, 9.3296], [8.4887, 2.045, 6.5], [2.8296, -2.045, 6.5], [11.3183, 2.045, 9.3296], [8.4887, 6.5672, 9.3296], [14.1478, 2.045, 6.5], [8.4887, -2.045, 6.5], [8.4887, -6.5672, 9.3296], [5.6591, -2.045, 9.3296], [11.3188, -2.1521, 12.1518], [5.659, 2.1384, 12.1752], [1.3759, 0.0001, 13.5849], [4.1948, 0.0003, 13.7374], [9.92, -4.3197, 13.4889], [4.2648, 4.2973, 13.4941], [14.1379, -2.0921, 15.3124], [2.7976, 2.063, 15.235], [1.2737, 0.0003, 16.3363], [4.222, 4.2624, 16.1475], [9.8827, -4.2837, 16.1382], [8.4827, 6.4536, 12.1516], [11.3188, 2.1525, 12.1517], [7.0871, 0.0004, 13.6535], [9.9021, 0.0003, 13.6359], [7.0785, 4.2939, 13.503], [9.9201, 4.3201, 13.489], [2.7975, -2.063, 15.2349], [8.5043, 2.0599, 15.2945], [9.9153, 0.0004, 16.4055], [7.1684, 0.0002, 16.4537], [9.8826, 4.2847, 16.1382], [7.0554, 4.2771, 16.1381], [5.6591, -2.1383, 12.1754], [8.4828, -6.4533, 12.1515], [12.7404, 0.0001, 13.6356], [15.536, 0.0001, 13.6353], [4.2652, -4.2968, 13.494], [7.0783, -4.2934, 13.503], [8.5042, -2.0594, 15.2938], [14.1378, 2.0923, 15.3125], [15.5038, 0.0, 16.4321], [12.7456, 0.0002, 16.4132], [7.0556, -4.2762, 16.1379], [4.2217, -4.2613, 16.1471], [2.8254, 2.0019, 12.1807], [14.1427, -2.0206, 12.1825], [5.6712, 2.0212, 15.0116], [11.3313, -2.0798, 14.9578], [8.4907, 2.0165, 12.1793], [2.8253, -2.0018, 12.181], [11.3313, 2.0807, 14.9578], [8.4684, 6.5398, 14.9618], [14.1427, 2.0205, 12.1823], [8.4908, -2.0161, 12.1794], [8.4684, -6.5393, 14.9622], [5.6712, -2.02, 15.0118]]}}}, {"form": 2, "energy, eV": {"r²SCAN": 0.7, "PBEsol": 0.66, "RPBE": 0.64}, "in r²SCAN": {"parts": [{"part": "Al vacancy", "site's depth under the top": 0.3}]}}], "hops, with energies likewise": [{"hop": 1, "from form": 1, "to form": 1, "moves": ["Al goes 3.11 Å, from Al's site to Al's site"], "saddle, eV": {"r²SCAN": 0.35, "PBEsol": 0.49, "RPBE": 0.46}}, {"hop": 2, "from form": 1, "to form": 2, "moves": ["Al goes 2.67 Å, from Al's site to Al's site", "Al goes 2.64 Å, from Al's site to Al's site"], "saddle, eV": {"r²SCAN": 1.3, "PBEsol": 1.35, "RPBE": 1.23}, "r²SCAN Vineyard prefactor from form 1, THz": 12.0}, {"hop": 3, "from form": 1, "to form": 1, "moves": ["Al goes 3.02 Å, from Al's site to Al's site"], "saddle, eV": {"r²SCAN": 1.36, "PBEsol": 1.15, "RPBE": 1.16}, "r²SCAN Vineyard prefactor from form 1, THz": 28.0}], "directions": {"along [-110]": {"the hops in one period of r²SCAN's route, each in some orientation and sense": [2, 2, 1], "limiting hop": {"r²SCAN": 2, "PBEsol": 3, "RPBE": 3}, "migration barrier, eV": {"r²SCAN": 1.3, "PBEsol": 1.15, "RPBE": 1.16, "spread": "0.15 eV, or 13% of their mean size"}, "activation energy, with its formation, eV": {"r²SCAN": 1.99, "PBEsol": 1.86, "RPBE": 1.77, "spread": "0.22 eV, or 12% of their mean size"}, "rates": {"r²SCAN unstable mode, i THz": 2.1, "r²SCAN Vineyard prefactor from form 1, in the fixed cell, THz": 12.0, "prefactor in a method with another limiting hop or lowest form, from r²SCAN's vibrations of those, as used, THz": {"PBEsol": 28.0, "RPBE": 28.0}, "log10 of the passages over one such saddle each way, per second, over the number of defects in the lowest form": {"100 °C": {"r²SCAN": -4.4, "PBEsol": -2.0, "RPBE": -2.2, "spread": 2.4}, "300 °C": {"r²SCAN": 1.7, "PBEsol": 3.4, "RPBE": 3.3, "spread": 1.7}, "400 °C": {"r²SCAN": 3.4, "PBEsol": 4.9, "RPBE": 4.8, "spread": 1.5}}}, "log10 of the defect's own diffusion coefficient at 300 °C, in cm²/s": {"r²SCAN": -13.2, "PBEsol": -11.4, "RPBE": -11.5}, "log10 of δD, in cm³/s": {"100 °C": {"r²SCAN": -36.7, "PBEsol": -34.3, "RPBE": -33.1, "spread": 3.6}, "300 °C": {"r²SCAN": -27.1, "PBEsol": -25.5, "RPBE": -24.8, "spread": 2.3}, "400 °C": {"r²SCAN": -24.5, "PBEsol": -23.1, "RPBE": -22.5, "spread": 2.0}}, "limiting saddle, in r²SCAN": {"moving atoms": [{"element": "Al", "off the straight line": 0.3, "neighbours": {"Al": "1 at 2.53, 1 at 2.62, 1 at 2.68, 1 at 2.95, 1 at 3.10", "Zr": "1 at 2.82"}}, {"element": "Al", "off the straight line": 0.43, "neighbours": {"Al": "1 at 2.51, 1 at 2.59, 1 at 2.62, 1 at 2.77", "Zr": "1 at 2.94"}}], "structure": {"elements, in order": "Al36Zr12Al35Zr12", "positions": [[11.3183, -2.1616, 6.5], [5.6591, 2.1616, 6.5], [1.4148, 0.0, 7.9148], [4.2444, 0.0, 7.9148], [9.9035, -4.3061, 7.9148], [4.2444, 4.3061, 7.9148], [14.1478, -2.1616, 9.3296], [2.8296, 2.1616, 9.3296], [4.2444, 0.0, 10.7444], [1.4148, 0.0, 10.7444], [4.2444, 4.3061, 10.7444], [9.9035, -4.3061, 10.7444], [8.4887, 6.4505, 6.5], [11.3183, 2.1616, 6.5], [7.0739, 0.0, 7.9148], [9.9035, 0.0, 7.9148], [7.0739, 4.3061, 7.9148], [9.9035, 4.3061, 7.9148], [2.8296, -2.1616, 9.3296], [8.4887, 2.1616, 9.3296], [9.9035, 0.0, 10.7444], [7.0739, 0.0, 10.7444], [9.9035, 4.3061, 10.7444], [7.0739, 4.3061, 10.7444], [5.6591, -2.1616, 6.5], [8.4887, -6.4505, 6.5], [12.733, 0.0, 7.9148], [15.5626, 0.0, 7.9148], [4.2444, -4.3061, 7.9148], [7.0739, -4.3061, 7.9148], [8.4887, -2.1616, 9.3296], [14.1478, 2.1616, 9.3296], [15.5626, 0.0, 10.7444], [12.733, 0.0, 10.7444], [7.0739, -4.3061, 10.7444], [4.2444, -4.3061, 10.7444], [2.8296, 2.045, 6.5], [14.1478, -2.045, 6.5], [5.6591, 2.045, 9.3296], [11.3183, -2.045, 9.3296], [8.4887, 2.045, 6.5], [2.8296, -2.045, 6.5], [11.3183, 2.045, 9.3296], [8.4887, 6.5672, 9.3296], [14.1478, 2.045, 6.5], [8.4887, -2.045, 6.5], [8.4887, -6.5672, 9.3296], [5.6591, -2.045, 9.3296], [11.3162, -2.1585, 12.1555], [5.662, 2.1528, 12.1541], [1.4331, -0.0302, 13.6866], [4.2929, 0.009, 13.5316], [9.8525, -4.2895, 13.5065], [4.3618, 4.3725, 13.4915], [14.1251, -2.1609, 15.2576], [3.402, 0.7249, 15.9556], [1.1189, -0.2021, 16.5226], [3.0531, 3.27, 15.4349], [9.5417, -4.0849, 16.2726], [8.4897, 6.458, 12.1349], [11.3273, 2.1419, 12.1477], [7.0862, 0.0092, 13.6278], [9.9032, -0.0113, 13.6344], [7.109, 4.2824, 13.4805], [9.9162, 4.2977, 13.479], [2.7291, -2.0628, 15.2529], [8.533, 2.0656, 15.2465], [9.9017, -0.01, 16.3991], [7.1563, 0.0722, 16.4292], [9.8884, 4.2829, 16.1196], [7.118, 4.2564, 16.126], [5.6562, -2.1518, 12.1721], [8.4867, -6.4653, 12.1918], [12.7348, -0.0234, 13.6344], [15.5503, 0.0158, 13.6566], [4.2544, -4.3064, 13.4921], [7.0623, -4.2989, 13.513], [8.4096, -1.9905, 15.2309], [14.1495, 2.0599, 15.3075], [15.4732, -0.0457, 16.4137], [12.7346, -0.0863, 16.4041], [6.9223, -4.2568, 16.1339], [4.1784, -4.2643, 16.1388], [2.82, 2.0289, 12.234], [14.154, -2.0179, 12.1838], [5.6876, 2.0523, 14.967], [11.2746, -2.1352, 14.9697], [8.5008, 2.0068, 12.1646], [2.8228, -2.0242, 12.1699], [11.3419, 2.0581, 14.9513], [8.4322, 6.4874, 14.9191], [14.1482, 2.0212, 12.1828], [8.4848, -2.0191, 12.1729], [8.5379, -6.5342, 15.0382], [5.5786, -1.9544, 15.0207]]}}}, "across [-110]": {"the hops in one period of r²SCAN's route, each in some orientation and sense": [2, 2, 1], "limiting hop": {"r²SCAN": 2, "PBEsol": 2, "RPBE": 2}, "migration barrier, eV": {"r²SCAN": 1.3, "PBEsol": 1.35, "RPBE": 1.23, "spread": "0.13 eV, or 10% of their mean size"}, "activation energy, with its formation, eV": {"r²SCAN": 1.99, "PBEsol": 2.06, "RPBE": 1.84, "spread": "0.23 eV, or 12% of their mean size"}, "rates": {"r²SCAN unstable mode, i THz": 2.1, "r²SCAN Vineyard prefactor from form 1, in the fixed cell, THz": 12.0, "log10 of the passages over one such saddle each way, per second, over the number of defects in the lowest form": {"100 °C": {"r²SCAN": -4.4, "PBEsol": -5.2, "RPBE": -3.5, "spread": 1.7}, "300 °C": {"r²SCAN": 1.7, "PBEsol": 1.2, "RPBE": 2.3, "spread": 1.1}, "400 °C": {"r²SCAN": 3.4, "PBEsol": 3.0, "RPBE": 3.9, "spread": 0.9}}}, "log10 of the defect's own diffusion coefficient at 300 °C, in cm²/s": {"r²SCAN": -12.8, "PBEsol": -13.2, "RPBE": -12.1}, "log10 of δD, in cm³/s": {"100 °C": {"r²SCAN": -36.1, "PBEsol": -37.1, "RPBE": -34.0, "spread": 3.1}, "300 °C": {"r²SCAN": -26.7, "PBEsol": -27.4, "RPBE": -25.4, "spread": 2.0}, "400 °C": {"r²SCAN": -24.1, "PBEsol": -24.7, "RPBE": -23.0, "spread": 1.7}}, "limiting saddle, in r²SCAN": {"moving atoms": [{"element": "Al", "off the straight line": 0.3, "neighbours": {"Al": "1 at 2.53, 1 at 2.62, 1 at 2.68, 1 at 2.95, 1 at 3.10", "Zr": "1 at 2.82"}}, {"element": "Al", "off the straight line": 0.43, "neighbours": {"Al": "1 at 2.51, 1 at 2.59, 1 at 2.62, 1 at 2.77", "Zr": "1 at 2.94"}}], "structure": {"elements, in order": "Al36Zr12Al35Zr12", "positions": [[11.3183, -2.1616, 6.5], [5.6591, 2.1616, 6.5], [1.4148, 0.0, 7.9148], [4.2444, 0.0, 7.9148], [9.9035, -4.3061, 7.9148], [4.2444, 4.3061, 7.9148], [14.1478, -2.1616, 9.3296], [2.8296, 2.1616, 9.3296], [4.2444, 0.0, 10.7444], [1.4148, 0.0, 10.7444], [4.2444, 4.3061, 10.7444], [9.9035, -4.3061, 10.7444], [8.4887, 6.4505, 6.5], [11.3183, 2.1616, 6.5], [7.0739, 0.0, 7.9148], [9.9035, 0.0, 7.9148], [7.0739, 4.3061, 7.9148], [9.9035, 4.3061, 7.9148], [2.8296, -2.1616, 9.3296], [8.4887, 2.1616, 9.3296], [9.9035, 0.0, 10.7444], [7.0739, 0.0, 10.7444], [9.9035, 4.3061, 10.7444], [7.0739, 4.3061, 10.7444], [5.6591, -2.1616, 6.5], [8.4887, -6.4505, 6.5], [12.733, 0.0, 7.9148], [15.5626, 0.0, 7.9148], [4.2444, -4.3061, 7.9148], [7.0739, -4.3061, 7.9148], [8.4887, -2.1616, 9.3296], [14.1478, 2.1616, 9.3296], [15.5626, 0.0, 10.7444], [12.733, 0.0, 10.7444], [7.0739, -4.3061, 10.7444], [4.2444, -4.3061, 10.7444], [2.8296, 2.045, 6.5], [14.1478, -2.045, 6.5], [5.6591, 2.045, 9.3296], [11.3183, -2.045, 9.3296], [8.4887, 2.045, 6.5], [2.8296, -2.045, 6.5], [11.3183, 2.045, 9.3296], [8.4887, 6.5672, 9.3296], [14.1478, 2.045, 6.5], [8.4887, -2.045, 6.5], [8.4887, -6.5672, 9.3296], [5.6591, -2.045, 9.3296], [11.3162, -2.1585, 12.1555], [5.662, 2.1528, 12.1541], [1.4331, -0.0302, 13.6866], [4.2929, 0.009, 13.5316], [9.8525, -4.2895, 13.5065], [4.3618, 4.3725, 13.4915], [14.1251, -2.1609, 15.2576], [3.402, 0.7249, 15.9556], [1.1189, -0.2021, 16.5226], [3.0531, 3.27, 15.4349], [9.5417, -4.0849, 16.2726], [8.4897, 6.458, 12.1349], [11.3273, 2.1419, 12.1477], [7.0862, 0.0092, 13.6278], [9.9032, -0.0113, 13.6344], [7.109, 4.2824, 13.4805], [9.9162, 4.2977, 13.479], [2.7291, -2.0628, 15.2529], [8.533, 2.0656, 15.2465], [9.9017, -0.01, 16.3991], [7.1563, 0.0722, 16.4292], [9.8884, 4.2829, 16.1196], [7.118, 4.2564, 16.126], [5.6562, -2.1518, 12.1721], [8.4867, -6.4653, 12.1918], [12.7348, -0.0234, 13.6344], [15.5503, 0.0158, 13.6566], [4.2544, -4.3064, 13.4921], [7.0623, -4.2989, 13.513], [8.4096, -1.9905, 15.2309], [14.1495, 2.0599, 15.3075], [15.4732, -0.0457, 16.4137], [12.7346, -0.0863, 16.4041], [6.9223, -4.2568, 16.1339], [4.1784, -4.2643, 16.1388], [2.82, 2.0289, 12.234], [14.154, -2.0179, 12.1838], [5.6876, 2.0523, 14.967], [11.2746, -2.1352, 14.9697], [8.5008, 2.0068, 12.1646], [2.8228, -2.0242, 12.1699], [11.3419, 2.0581, 14.9513], [8.4322, 6.4874, 14.9191], [14.1482, 2.0212, 12.1828], [8.4848, -2.0191, 12.1729], [8.5379, -6.5342, 15.0382], [5.5786, -1.9544, 15.0207]]}}}}, "for reference, copper's vacancy on (111), calculated alike": {"migration barrier, eV": {"r²SCAN": 0.74, "PBEsol": 0.75, "RPBE": 0.63}, "activation energy, with its formation, eV": {"r²SCAN": 1.61, "PBEsol": 1.68, "RPBE": 1.35}}, "run_times": ["r²SCAN relaxation of the crystal, and its stresses in each functional, in the DFT code (8 atoms): 140 s on 16 vCPUs (AMD EPYC).", "r²SCAN relaxation of the clean face in the DFT code (32 atoms): 25 s on 16 vCPUs (Intel Xeon).", "r²SCAN relaxation (96 atoms): 9 s on one H100.", "r²SCAN single point, with a search for lower electronic states, in the DFT code (96 atoms): 277 s on 16 vCPUs (Intel Xeon 6975P-C).", "PBEsol single point, with a search for lower electronic states, in the DFT code, 6 runs (95 to 96 atoms): 16 to 32 s each on one H100.", "RPBE single point, with a search for lower electronic states, in the DFT code, 6 runs (95 to 96 atoms): 13 to 17 s each on one H100.", "r²SCAN vibrations in the DFT code (96 atoms): 29 s on one H100.", "search for forms and paths on a learned potential, 2 runs (95 atoms): 436 to 833 s each on 16 vCPUs (AMD EPYC).", "r²SCAN single points on proposed structures in the DFT code, 2 runs (95 atoms): 13 to 15 s each on one H100.", "r²SCAN relaxation, 2 runs (95 atoms): 46 to 55 s each on 16 vCPUs (AMD EPYC 9755, Intel Xeon).", "r²SCAN climbing-image elastic band in the DFT code, 3 runs (95 atoms): 22 to 47 s each on one H100.", "r²SCAN single point, with a search for lower electronic states, in the DFT code, 5 runs (95 atoms): 16 to 33 s each on one H100.", "r²SCAN vibrations, for some of the atoms, in the DFT code, 7 runs (95 atoms): 41 to 80 s each on one H100."]}